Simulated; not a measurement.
{"formula": "C11H12ClN3S2", "space_group": "P-1", "property": "refractive index and optical absorption", "method": {"name": "r²SCAN+rVV10 by independent particles, moved to HSE06's gap, without excitons, local fields, phonons or spin–orbit coupling", "program": "dft", "known_error": "In our tests on three crystals of molecules or rare-gas atoms the refractive index was 6 to 9% too high, partly because their relaxed cells are denser than the measured ones."}, "notes": ["Local fields, which are strong in a molecule or a molecular ion, would lower the index most along its bonds, and can halve the birefringence.", "The onsets rest on HSE06's gap, which is too narrow in such crystals, and leave out excitons, which lower a real edge and so take back much of that error, or reverse it. In our two tests, that gap lay 0.3 and 0.4 eV above the measured edge of absorption.", "Coordinates of k are in the reciprocal axes of the conventional cell.", "The remaining notes are on the crystal's structure and ground state.", "In a crystal of molecules, the gap in r²SCAN+rVV10 was typically 35 to 45% narrower than by G₀W₀ in our tests."], "structure": {"cell": {"a": 8.544, "b": 8.912, "c": 9.906, "alpha": 63.76, "beta": 76.47, "gamma": 65.81}, "sites": [["C", "2i", 0.0332, 0.1643, 0.289], ["C", "2i", 0.0453, 0.1976, 0.4197], ["C", "2i", 0.0764, 0.6839, 0.4005], ["C", "2i", 0.1865, 0.1543, 0.4875], ["C", "2i", 0.2044, 0.548, 0.2151], ["C", "2i", 0.3287, 0.4009, 0.9601], ["C", "2i", 0.354, 0.8787, 0.9842], ["C", "2i", 0.4046, 0.3128, 0.8624], ["C", "2i", 0.413, 0.3479, 0.0873], ["C", "2i", 0.4276, 0.7921, 0.886], ["C", "2i", 0.4382, 0.8267, 0.1106], ["H", "2i", 0.0314, 0.281, 0.1845], ["H", "2i", 0.0839, 0.8627, 0.6998], ["H", "2i", 0.1447, 0.051, 0.2798], ["H", "2i", 0.2254, 0.687, 0.5372], ["H", "2i", 0.2068, 0.5094, 0.9377], ["H", "2i", 0.2308, 0.9871, 0.9617], ["H", "2i", 0.3173, 0.0784, 0.463], ["H", "2i", 0.3237, 0.5211, 0.3884], ["H", "2i", 0.34, 0.3541, 0.7631], ["H", "2i", 0.3623, 0.8303, 0.7878], ["H", "2i", 0.3839, 0.894, 0.1879], ["H", "2i", 0.4427, 0.3777, 0.2711], ["N", "2i", 0.1019, 0.7104, 0.5151], ["N", "2i", 0.2102, 0.5883, 0.334], ["N", "2i", 0.3554, 0.4287, 0.1918], ["S", "2i", 0.0255, 0.6399, 0.1253], ["S", "2i", 0.1374, 0.2251, 0.635], ["Cl", "2i", 0.455, 0.7202, 0.5138]], "relaxed_in": "r²SCAN+rVV10", "starting_structure": "a measured one from the Crystallography Open Database"}, "values": {"refractive_index_at_long_wavelengths": 1.91, "electronic_permittivity": 3.64, "refractive_index_at_589_nm": 2.0, "refractive_index_at_589_nm_by_polarisation": {"at 40° from b": 1.6, "at 39° from a": 2.03, "at 48° from c": 2.32}, "birefringence_at_long_wavelengths": 0.566, "birefringence_at_589_nm": 0.716, "abbe_number": 11, "onset_of_direct_absorption_at_1_per_μm_eV": 3.41, "onset_above_band_gap_eV": 0.07, "onset_of_direct_absorption_at_10_per_μm_eV": 3.41, "direct_absorption_at_589_nm_per_μm": 0, "efficiency_of_an_ideal_solar_cell_0.5_μm_thick_by_direct_absorption_percent": 1.6}, "ground_state": {"method": "r²SCAN+rVV10", "program": "dft", "energy_above_hull_meV_per_atom": 197, "magnetic_order": "none"}, "notes_on_the_results": {"notes": ["Every transition is moved up by 0.67 eV, which makes the least direct gap 3.41 eV, as in HSE06. The band gap in HSE06 is 3.34 eV, and without phonons nothing is absorbed between the two.", "The transition across r²SCAN+rVV10's least direct gap, at a point near k = (0.18, 0.61, 0.15), is allowed: its Kane energy 2|p|²/m is 1.74 eV, as a mean over polarisations.", "Some polarisation reaches 1 per μm at 3.41 eV, and each has done so by 3.85 eV. But they don't all reach it at once until 4.51 eV.", "Up to 10 eV, the mean ε₂, smoothed by 0.1 eV, has 5 peaks, of which the lowest in energy and the most prominent are 3.8 at 3.5 eV, 2.3 at 4.3 eV, 3.4 at 6.0 eV and 1.9 at 8.2 eV.", "The remaining notes are on the crystal's structure and ground state.", "Its volume ends 6% smaller than in the measured structure from which it began. The calculation leaves out thermal and zero-point expansion."]}, "run_times": {"this_property": ["HSE06 single point with band energies (58 atoms, 18 k-points, bands at 8 k-points): 79 s on 32 vCPUs (Intel Xeon).", "r²SCAN+rVV10 single point with independent-particle optics (58 atoms, 36 k-points, 235 bands, k·p interpolation between the k-points): 77 s on 16 vCPUs (Intel Xeon).", "r²SCAN+rVV10 single point with independent-particle optics (58 atoms, 36 k-points, 1 k-point for the optics, 83 empty bands): 44 s on 16 vCPUs (Intel Xeon).", "Together these used 74 vCPU-minutes."]}}